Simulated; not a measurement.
{"formula": "CaAu2Zn", "space_group": "R-3m", "property": "Bader charges", "method": {"name": "r²SCAN, with Bader's analysis of the density", "program": "our DFT code", "known_error": "In our tests on over 100 crystals, our DFT code's and VASP's mean charges of an element differed by 0.01 e in the median, and by about 0.3 e at most, in perchlorates, where our DFT code's match a calculation with all the electrons."}, "notes": ["A Bader charge is not an oxidation state: in a salt it's usually smaller, and in an alloy it also counts how the atoms share the space.", "Our own script averages the atoms' charges, and gives any maximum of the density on a bond between two like atoms of a non-metal or metalloid to those atoms.", "Electrons between the atoms, as in an electride, count as an atom's unless the density has a maximum there.", "The values leave out spin–orbit coupling."], "caution": "The crystal's structure or ground state is in some doubt; see the notes after the results.", "structure": {"cell": {"a": 4.488, "c": 14.576}, "sites": [["Ca", "3a", 0, 0, 0], ["Au", "6c", 0, 0, 0.2118], ["Zn", "3b", 0, 0, 0.5]], "relaxed_in": "r²SCAN", "starting_structure": "a calculated one from the Alexandria database"}, "values": {"mean_charges_e": {"Ca": 1.46, "Au": -0.93, "Zn": 0.41}, "mean_basin_volumes_Å3": {"Ca": 14.0, "Au": 27.7, "Zn": 15.4}}, "ground_state": {"method": "r²SCAN", "program": "our DFT code", "energy_above_hull_meV_per_atom": 50, "magnetic_order": "none"}, "notes_on_the_results": {"notes": ["The remaining notes are on the crystal's structure and ground state.", "The crystal lies 50 meV per atom above another structure of this formula, one from OQMD in space group Pnma."]}, "run_times": {"this_property": ["Our DFT code, r²SCAN single point with Bader charges (4 atoms, 2,700 k-points): 31 s on 4 vCPUs (Intel Xeon)."]}}